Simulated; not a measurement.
{"step": "cyclo[CH(O)CHCHCHCH]* → (Cp)* + O*", "abbreviations": {"Cp": "cyclopentadienyl, C5H5"}, "face": "Mo(110)", "about": "Part of a network of reactions for the thermal atomic layer deposition of Mo on itself. The slab was cut from the crystal at rev-vdW-DF2's lattice (a = 3.149 Å), and is 6.7 Å thick, with its lowest 50% of atoms held. In rev-vdW-DF2's tests of this slab with Cl, CO and an adatom, a finer k-mesh than the energies' moved an energy of adsorption by up to 0.03 eV (1.5%), a wider cell (where the site was the same) by 0.02 eV (0.8%), and more held layers by 0.02 eV (0.9%), where the percentages are of those energies' mean size. ", "method": "Plane-wave PAW DFT in our DFT code. rev-vdW-DF2 made the structures and vibrations, from starts that learned potentials proposed, and r²SCAN+rVV10, optB88-vdW and RPBE are single points on those structures. optB88-vdW is close kin to rev-vdW-DF2, so their agreement shows little, and RPBE has no dispersion, so it binds large fragments too weakly. A star marks what is adsorbed. Each fragment is alone in its cell on a clean face, where a film that grows is crowded and rough. Energies are electronic, with no zero-point energy unless they say so. The slab is Mo64, with its lowest 32 atoms held, in a cell of 1.12 nm² by 22.5 Å, with a dipole correction. Its k-mesh is 2×2 shifted for structures and 3×3 for energies, which are extrapolated from a Gaussian smearing of 0.2 eV. Each energy had a search for lower electronic states. rev-vdW-DF2's also tested for a magnet, and the other methods have spin only where it found one. Wavenumbers are with the slab held still, so by the reduced mass the stretch of a bond to one of its atoms is too low, by up to about half where that atom is much the lighter. Reactants and products are each at their lowest found, and apart, from runs that aren't among those timed here. Atoms count as bonded within 1.22 times the sum of their covalent radii plus 0.1 Å, and hollows of different stacking aren't told apart.", "search": "The learned potential PET-MAD began 18 scans and 40 guesses with the bonds half made, and refined the lowest, which it also tried at 24 other places. Another learned potential climbed from 32 copies of the lowest tops. DFT tried 3 of the lowest paths, and a lower one may exist. Moves between sites and conformers are taken to be faster than the step. One calculator jumped between all these structures, which is the likely cause of any warning on its trajectory's energy.", "known_errors": ["Against 15 barriers of small molecules on Ru, Rh, Ir and NiAl, derived from measurements (three are those of functionals that match molecular beams, one of them RPBE), the mean absolute error was 0.41 eV (46% of the mean size) in rev-vdW-DF2, 0.50 (55%) in r²SCAN+rVV10, 0.35 (39%) in optB88-vdW and 0.16 (18%) in RPBE. On average rev-vdW-DF2 put the 7 from the gas 0.56 eV (77%) too low, the 5 splittings on the surface 0.29 eV (31%) too low and the 3 recombinations 0.28 eV (22%) too high. In rev-vdW-DF2, 29 differences between them of over 0.2 eV (0.87 on average) were 58% off, and 86% had the right sign. So rev-vdW-DF2 missed our pass mark (0.2 eV and 25%, with differences under 50% off and 85% right in sign). RPBE met it. Trends between faces are barely tested. No measured case had a halogen, a precursor or a large ligand, or was on Mo or a silicide.", "A random 162 steps were searched again on PET-MAD alone, about three times as hard and from another seed. In rev-vdW-DF2 its top was over 0.1 eV lower (about 14% of a typical barrier) in 24, and that much higher in 11. Only 10 of the lower ones were converged saddles that lead to the products, and those were at most 0.5 eV lower.", "As a test of the program alone, VASP made r²SCAN+rVV10 single points on the same structures for 1099 steps of smaller fragments without spin. Its barriers differed from our DFT code's by a mean 0.004 eV (0.6% of their mean size), and by at most 0.03."], "outcome": "The top is a saddle that was converged on DFT's forces, with a negative curvature along its mode. DFT relaxations from its two sides gave the structures before and after it. Those could stop at 0.05 eV/Å, so either may be a shelf and no true minimum.", "top_above_the_reactants_eV": {"rev-vdW-DF2": 0.22, "r²SCAN+rVV10": 0.23, "optB88-vdW": 0.2, "RPBE": 0.28, "range": "0.08 eV, 34% of their mean size (0.03 eV without RPBE)"}, "reaction_energy_eV": {"rev-vdW-DF2": -1.64, "r²SCAN+rVV10": -1.73, "optB88-vdW": -1.65, "RPBE": -1.65, "range": "0.09 eV, 5% of their mean size (0.09 eV without RPBE)", "signs": "agree"}, "rates": {"about": "By transition-state theory, at kT/h over the highest in free energy of the top and the two sides, with no tunnelling, diffusion or count of equivalent paths. Where two fragments meet, a constant is per site, and is to be multiplied by both coverages. The adsorbate's atoms vibrate harmonically on a rigid slab, with imaginary modes and those under 50 cm⁻¹ raised to that, which understates the entropy of what is loosely bound.", "°C": [200, 300, 400], "forward": {"rev-vdW-DF2_zero_point_change_to_the_top_eV": -0.06, "rev-vdW-DF2_prefactor_over_the_top_at_300_°C_per_s": "1.2e+13", "log10_rate_constant_per_s": {"rev-vdW-DF2": [11.2, 11.6, 11.9], "r²SCAN+rVV10": [11.1, 11.5, 11.8], "optB88-vdW": [11.5, 11.8, 12.1], "RPBE": [10.6, 11.1, 11.4], "range": [0.9, 0.7, 0.7], "range_without_RPBE": [0.4, 0.3, 0.3]}}, "backward": {"rev-vdW-DF2_zero_point_change_to_the_top_eV": -0.02, "rev-vdW-DF2_prefactor_over_the_top_at_300_°C_per_s": "4.4e+12", "log10_rate_constant_per_s": {"rev-vdW-DF2": [-7.0, -3.6, -1.1], "r²SCAN+rVV10": [-8.1, -4.4, -1.9], "optB88-vdW": [-6.8, -3.4, -1.0], "RPBE": [-7.8, -4.2, -1.7], "range": [1.3, 1.0, 0.9], "range_without_RPBE": [1.3, 1.0, 0.9]}}}, "in_rev-vdW-DF2": {"apart": {"cyclo[CH(O)CHCHCHCH]*": "O to 2 Mo; C to 1 Mo (×2); C to 3 Mo; C to 2 Mo", "(Cp)*": "C to 2 Mo (×4); C to 1 Mo", "O*": "O to 3 Mo"}, "along_the_path": {"before": {"eV_against_the_top_on_the_structures_mesh": -0.24, "parting_O1–C2_Å": 1.46, "bonded": "O to 2 Mo; C to 1 Mo (×2); C to 2 Mo (×2)"}, "top": {"eV_against_the_top_on_the_structures_mesh": 0.0, "parting_O1–C2_Å": 1.68, "bonded": "O to 3 Mo; C to 1 Mo (×3); C to 2 Mo"}, "after": {"eV_against_the_top_on_the_structures_mesh": -1.78, "parting_O1–C2_Å": 2.76, "bonded": "O to 3 Mo; C to 2 Mo (×4); C to 1 Mo"}}, "at_the_top": {"bonds_to_the_slab_Å": {"O1–Mo(s)": [2.04, 2.11, 2.33], "C4–Mo(s)": [2.24], "C6–Mo(s)": [2.28, 2.48], "C8–Mo(s)": [2.35], "C10–Mo(s)": [2.24]}, "own_bonds_Å": {"O1–C2": 1.68, "C2–C4": 1.48, "C4–C6": 1.46, "C6–C8": 1.5, "C2–C10": 1.49, "C8–C10": 1.49}, "bader_charge_e": -1.63, "bader_charges_e": {"O1": -1.04, "C2": 0.22, "C4": -0.2, "C6": -0.3, "C8": -0.29, "C10": -0.24}, "work_function_eV": {"clean": 4.84, "with_it": 4.19}, "d_band_centre_of_the_bonded_atoms_when_clean_eV": -0.21, "largest_move_of_a_slab_atom_Å": 0.25, "wavenumbers_cm-1": "318i 108 161 196 263 290 329 386 477 505 596 662 694 700 730 826 861 891 906 927 1009 1020 1144 1174 1208 1219 1292 1294 2907 2944 3012 3064 3094", "structure_Å": "O1 0.00 0.00 1.36; C2 -0.45 1.06 2.57; H3 -0.34 0.38 3.42; C4 0.51 2.18 2.40; H5 1.41 2.26 3.00; C6 -0.26 3.36 2.00; H7 0.09 4.35 2.35; C8 -1.73 3.05 2.01; H9 -2.40 3.72 2.58; C10 -1.81 1.59 2.25; H11 -2.66 1.18 2.80; Mo(s) -1.38 -0.74 0.05; Mo(s) 1.46 -0.80 0.06; Mo(s) 0.60 1.92 0.18; Mo(s) -0.41 4.43 0.00; Mo(s) -2.35 1.85 0.10"}}, "run_times": ["a search for a fragment's poses with the learned potential PET-MAD (75 atoms): 327 s on 16 vCPUs (AMD EPYC).", "a search for a step's saddles with the learned potential PET-MAD (75 atoms): 873 s on 16 vCPUs (AMD EPYC).", "rev-vdW-DF2 search for a saddle and its ends in our DFT code, with the learned potential PET-MAD choosing the steps, 2 runs (75 atoms): 149 to 1,150 s each on 16 vCPUs (AMD EPYC).", "rev-vdW-DF2 relaxation of a slab in our DFT code (64 atoms): 29 s on 16 vCPUs (AMD EPYC).", "rev-vdW-DF2 single point on a slab in our DFT code, with a search for lower electronic states, 3 runs (64 to 75 atoms): 19 to 312 s each on 16 vCPUs (AMD EPYC).", "r²SCAN+rVV10 single point on a slab in our DFT code, with a search for lower electronic states, 2 runs (64 to 75 atoms): 123 to 180 s each on 16 vCPUs (AMD EPYC).", "optB88-vdW single point on a slab in our DFT code, with a search for lower electronic states, 2 runs (64 to 75 atoms): 37 to 64 s each on 16 vCPUs (AMD EPYC).", "RPBE single point on a slab in our DFT code, with a search for lower electronic states, 2 runs (64 to 75 atoms): 32 to 33 s each on 16 vCPUs (AMD EPYC).", "searches for saddles and their ends with a learned potential, and not DFT (75 atoms): 9 s on one shared H100.", "rev-vdW-DF2 force constants of an adsorbate by finite differences in our DFT code, 2 runs (75 atoms): 529 to 657 s each on 16 vCPUs (AMD EPYC)."]}